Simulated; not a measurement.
{"property": "binding energies and charge levels of a defect pair", "host": "diamond", "formula": "C", "space_group": "Fd-3m", "defect": "N on a site of C next to an interstitial C", "symbol": "N_C–C_i", "method": "The defects' values and the gaps are calculated by DFT, and not measured. The main ones are the hybrid HSE06's, with r²SCAN's beside them where those were obtained. The program is the DFT code, a plane-wave PAW code, at 420 eV, with one mean-value k-point in each supercell. In every functional the cell is held at r²SCAN's lattice, and the host's sites and the distances between them are r²SCAN's. At each charge r²SCAN relaxed many starts in the small cell (sites, bonds made or broken, spins and random moves), and the best of those in the main cell. HSE06 then relaxed the best few at the charges that might be stable, with further starts where a carrier might settle on one atom. In the main cell the lowest states' energies add r²SCAN's change from that k-point to a 2×2×2 mesh. Charged cells have Kumagai and Oba's correction (Phys. Rev. B 89, 195205), by our own code, with the static permittivity. Band edges are the perfect crystal's in the same functional, a hybrid's from a coarse mesh plus r²SCAN's change to a fine one, and they aren't shifted to the measured gap. As a check of the size, r²SCAN's lowest structures were relaxed again in the large cell. There is no spin–orbit coupling, dispersion term or vibrational energy. Each run's spin is collinear and fixed. Open shells with no net spin were tried only on dangling bonds in a covalent crystal, or where some moments had turned over by themselves. Holes on separate anions were mostly tried only with parallel spins, so their net spin is undecided.", "known_error": "Against 60 measured levels of pairs, most of them in Si and none a deep one in an oxide, this method's HSE06 missed by 0.09 eV on average and by at most 0.42, so close levels or spins may be in the wrong order, and 14 of the 60 came out metastable or at or beyond a band's edge. Against 18 measured binding energies HSE06 missed by 0.21 eV on average and by at most 0.74, nearly always binding too strongly. Other functionals' values weren't checked against measurements. Levels in wide-gap oxides and nitrides are probably less sure, since they move with the share of exact exchange. The large cell moved about 95% of r²SCAN's levels and bindings by 0.09 eV or less, though it tends to move a layered host's further. Searching 61 defects again, with three times the random moves, found a lower state in HSE06 for 5 of them, by 0.2 to 0.5 eV, and at 7 of 183 stable charges.", "definitions": "The two parts are nearest neighbours of their kinds of site, and an interstitial lies beside its partner or on an atom beside it. A binding energy is the separate parts' energy less the pair's, so it's positive where they attract. At a fixed charge the parts share it in the cheapest way that their counted states allow, which may leave a hole (h⁺) or an electron (e⁻) to the crystal. At a given Fermi level each has its own stable charge, and electrons come and go at that level. A neutral defect is the lowest of its neutral state and its charged ones with their carriers given to the crystal, at the band's edge or self-trapped. Each charge has the lowest sites, shape and spin that were found for it, so a level may join states on unlike sites. Levels are thermodynamic. Stable charges, structures and unlabelled values are HSE06's. A level at or just beyond an edge is of a localised state, and may lie inside the real gap, above all where HSE06's is too narrow. Another functional's values are for the same charges, from its own valence band, and may lie outside its own gap. They're left out where no such state was obtained in it, or its lowest isn't counted. A state isn't counted if a carrier has over 30% of its weight spread on the far half of the atoms, so shallow, hydrogen-like levels are missing, and such a donor or acceptor shows as charged across the gap. Nor is one in which the host breaks down at an extreme charge, by joining its anions with more holes than the parts bring or by further atoms leaving their sites, though most that have a milder charge's shape do count, as do most pairs with v_O at +2. Such states weren't searched in full. A state's energy is its cell's less the perfect cell's, with its electrons exchanged at the valence band's top and no reservoir for its atoms. Its nearest atoms are in Å from its middle. An atom's moment is the spin in its share of the cell, which can be a neighbour's dangling bond's. A small v is a vacancy.", "notes_with_values_in_HSE06_unless_they_name_another_method": ["Some of these results are doubtful; see the notes after them."], "band_gap_eV": {"HSE06": 5.3, "r2SCAN": 4.36}, "binding_energies": {"at_fixed_charge": [{"reaction": "N_C(+1) + C_i(0) → N_C–C_i(+1)", "binding_eV": {"HSE06": 2.91, "r2SCAN": 2.78, "r2SCAN_in_the_large_cell": 2.78}}, {"reaction": "N_C(0) + C_i(0) → N_C–C_i(0)", "binding_eV": {"HSE06": 5.62, "r2SCAN": 5.35, "r2SCAN_in_the_large_cell": 5.34}}, {"reaction": "N_C(0) + C_i(-1) → N_C–C_i(-1)", "binding_eV": {"HSE06": 5.83, "r2SCAN": 5.52, "r2SCAN_in_the_large_cell": 5.51}}], "by_fermi_level_in_HSE06": [{"fermi_level": "the valence band's top", "reaction": "N_C(+1) + C_i(+1) + e⁻ → N_C–C_i(+1)", "binding_eV": {"HSE06": 1.81}}, {"fermi_level": "mid-gap", "reaction": "N_C(+1) + C_i(0) + e⁻ → N_C–C_i(0)", "binding_eV": {"HSE06": 4.84}}, {"fermi_level": "the conduction band's bottom", "reaction": "N_C(-1) + C_i(-2) → N_C–C_i(-1) + 2 e⁻", "binding_eV": {"HSE06": 5.08}}], "between_neutral_defects_in_HSE06": {"binding_eV": {"HSE06": 5.62}, "with_their_carriers_in_the_crystal": []}}, "stable_charges_in_HSE06": [1, 0, -1], "charge_transition_levels": [{"transition": "(+1/0)", "above_valence_band_eV": {"HSE06": 0.72, "r2SCAN": 0.24, "r2SCAN_in_the_large_cell": 0.22}, "below_conduction_band_in_HSE06_eV": 4.58}, {"transition": "(0/-1)", "above_valence_band_eV": {"HSE06": 4.02, "r2SCAN": 3.49, "r2SCAN_in_the_large_cell": 3.48}, "below_conduction_band_in_HSE06_eV": 1.28}], "parts_alone": {"N_C": {"stable_charges_in_HSE06": [1, 0, -1], "charge_transition_levels": [{"transition": "(+1/0)", "above_valence_band_eV": {"HSE06": 3.44, "r2SCAN": 2.8, "r2SCAN_in_the_large_cell": 2.79}, "below_conduction_band_in_HSE06_eV": 1.87}, {"transition": "(0/-1)", "above_valence_band_eV": {"HSE06": 4.59, "r2SCAN": 4.04, "r2SCAN_in_the_large_cell": 4.01}, "below_conduction_band_in_HSE06_eV": 0.71}]}, "C_i": {"stable_charges_in_HSE06": [1, 0, -1, -2], "charge_transition_levels": [{"transition": "(+1/0)", "above_valence_band_eV": {"HSE06": 1.1, "r2SCAN": 0.59, "r2SCAN_in_the_large_cell": 0.58}, "below_conduction_band_in_HSE06_eV": 4.21}, {"transition": "(0/-1)", "above_valence_band_eV": {"HSE06": 4.23, "r2SCAN": 3.67, "r2SCAN_in_the_large_cell": 3.65}, "below_conduction_band_in_HSE06_eV": 1.08}, {"transition": "(-1/-2)", "above_valence_band_eV": {"HSE06": 5.27, "r2SCAN": 4.73, "r2SCAN_in_the_large_cell": 4.67}, "below_conduction_band_in_HSE06_eV": 0.03}]}}, "states": [{"method": "HSE06, with r²SCAN's change to the finer mesh in its energy", "charge": 1, "stable_for_fermi_levels_eV": [0.0, 0.72], "net_spin_μB": 0, "structure": "One N lies 0.66 Å from a 4-fold site of C, with 3 C at 1.26 to 1.40 Å. Of the host's other atoms, these have drawn apart: C–C from 1.54 to 2.16 Å and C–C from 1.54 to 2.16 Å.", "energy_eV": {"HSE06": -374.737}, "of_which_Kumagai_Oba_correction_eV": 0.381, "nearest_atoms": ["N 0.00 0.00 0.00", "C 0.00 -1.26 0.00", "C 0.95 0.45 0.91", "C -0.95 0.45 -0.92"], "next_state_found": {"method": "HSE06", "higher_by_eV": {"HSE06": 0.62}, "net_spin_μB": 2, "structure": "One N lies 0.64 Å from a 4-fold site of C, with 3 C at 1.27 to 1.40 Å. Of the host's other atoms, these have drawn apart: C–C from 1.54 to 2.18 Å and C–C from 1.54 to 2.18 Å. Its largest moments, in μB, are 0.68 on C and 0.58 on N."}}, {"method": "HSE06, with r²SCAN's change to the finer mesh in its energy", "charge": 0, "stable_for_fermi_levels_eV": [0.72, 4.02], "net_spin_μB": 1, "structure": "One N lies 0.65 Å from a 4-fold site of C, with 3 C at 1.27 to 1.38 Å. Of the host's other atoms, these have drawn apart: C–C from 1.54 to 2.17 Å and C–C from 1.54 to 2.17 Å. Its largest moments, in μB, are 0.67 on C.", "energy_eV": {"HSE06": -374.016}, "of_which_Kumagai_Oba_correction_eV": 0, "nearest_atoms": ["N 0.00 0.00 0.00", "C 0.00 -1.27 0.00", "C 0.92 0.47 0.92", "C -0.92 0.47 -0.92"]}, {"method": "HSE06, with r²SCAN's change to the finer mesh in its energy", "charge": -1, "stable_for_fermi_levels_eV": [4.02, 5.3], "net_spin_μB": 0, "structure": "One N lies 0.66 Å from a 4-fold site of C, with 3 C at 1.27 to 1.38 Å. Of the host's other atoms, these have drawn apart: C–C from 1.54 to 2.18 Å and C–C from 1.54 to 2.17 Å.", "energy_eV": {"HSE06": -369.996}, "of_which_Kumagai_Oba_correction_eV": 0.236, "nearest_atoms": ["N 0.00 0.00 0.00", "C -0.01 1.27 0.00", "C 0.91 -0.48 -0.91", "C -0.91 -0.48 0.91"], "next_state_found": {"method": "HSE06", "higher_by_eV": {"HSE06": 0.33}, "net_spin_μB": 0, "structure": "One N lies 0.65 Å from a 4-fold site of C, with 3 C at 1.31 to 1.39 Å. Of the host's other atoms, these have drawn together: C–C from 2.52 to 1.61 Å. Of the host's other atoms, these have drawn apart: C–C from 1.54 to 2.30 Å and C–C from 1.54 to 2.36 Å."}}], "search": {"charges_tried": [-3, -2, -1, 0, 1, 2, 3], "r2SCAN_relaxations_in_the_small_cell": 389, "r2SCAN_relaxations_in_the_main_cell": 32, "HSE06_relaxations": 8}, "host_crystal": {"lattice": "relaxed in r²SCAN", "primitive_cell_Å": ["0.0000 1.7800 -1.7800", "-1.7800 -1.7800 0.0000", "0.0000 1.7800 1.7800"], "atoms_Å": ["C -1.3350 0.4450 -1.3350", "C -0.4450 1.3350 1.3350"], "static_permittivity_in_r2SCAN_xx_yy_zz": [5.8, 5.8, 5.8], "supercells": {"small": {"atoms": 96, "nearest_image_Å": 8.7}, "main": {"atoms": 216, "nearest_image_Å": 10.7, "matrix": [[-3, 0, 3], [-3, 0, -3], [-3, -6, -3]], "k_point": [0.23, -0.23, -0.25]}, "large": {"atoms": 512, "nearest_image_Å": 14.2}}}, "notes_on_the_results": {"notes_with_values_in_HSE06_unless_they_name_another_method": ["C_i(0) has another spin within 0.1 eV, so its spin is undecided."]}, "run_times": ["search of many r²SCAN relaxations, four at a time, in the small cell, 12 runs (96 to 97 atoms): 343 to 778 s each on 16 vCPUs (AMD EPYC).", "r²SCAN relaxation, in the main cell, 33 runs: 29 to 130 s each on 8 vCPUs (AMD EPYC).", "HSE06 band edges, in the primitive cell (2 atoms): 8 s on 32 vCPUs (AMD EPYC).", "r²SCAN band edges, in the primitive cell, 2 runs (2 atoms): 6 to 27 s each on 32 vCPUs (AMD EPYC).", "HSE06 relaxation, in the main cell, 9 runs: 4 to 8 s each on one H100.", "r²SCAN single point, in the main cell on 2×2×2 k-points, 11 runs: 36 to 116 s each on 16 vCPUs (AMD EPYC).", "r²SCAN single point, in the main cell, 3 runs: 25 to 53 s each on 8 vCPUs (AMD EPYC, Intel Xeon).", "r²SCAN relaxation, in the large cell: 44 s on 32 vCPUs (AMD EPYC).", "r²SCAN relaxation, in the large cell, 3 runs: 5 to 7 s each on one H100."]}